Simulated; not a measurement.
{"material": "amorphous Hf₀.₆La₀.₄O₁.₅₄N₀.₁₇ on GaN", "family": "amorphous insulators on GaN and silicon carbide", "design": {"channel": "GaN", "host": "Hf", "guest": "La", "share": 0.4, "nitrogen": 0.1}, "what": "one periodic stack of amorphous Hf₀.₆La₀.₄O₁.₅₄N₀.₁₇ and GaN(0001), with two interfaces", "formula": "Ga120Hf22La15H18N127O65", "method": "Quenched from the melt with the learned potential PET-MAD, and partly relaxed in r²SCAN with the channel's inner planes held. The barriers use this stack's line-up, HSE06 edges for the channel, and dielectric-dependent PBE0 edges for the vibrating glass. The channel is two mirrored halves, whose backs are capped with hydrogen and face each other across a gap.", "check_against_measurements": {"summary": "Barriers for holes were compared with 18 photoemission values from three groups, mostly of simple oxides on GaN. A change of insulator within one group's values was 0.63 eV off, against 1.03 eV for predicting no change, but among the metal oxides alone it was hardly better than predicting no change. Barriers for electrons failed the same check (1.6 eV off, no better than no change), and oxynitrides, the interface's own dipole and the other properties are unchecked.", "properties": {"barrier for holes": {"bar": "missed, with an error in a change of 0.63 eV, where 0.5 was allowed and predicting no change gives 1.03", "least_change_taken_as_resolved": "0.65 eV"}}, "failed": {"barrier for electrons": "an error in a change of 1.63 eV, against a bar of 0.50 and 1.60 for predicting no change"}}, "known_limit": "Against 12 measured cases on GaN and SiC, ten of this method's conduction edges were within about 0.8 eV, as often high as low. MgO's was about 3 eV too low, and that of an oxide of Al and Ti 1.5 eV too high. So a change in the barrier for electrons between insulators was no better than predicting none.", "caveats": ["By our own rule, a cell is partly crystallised if its cations' strongest Bragg peak is over half a perfect crystal's. Glassy ones have 0.15 to 0.4 of it, and some lie between.", "The hybrid's gaps of these glasses can miss those of real films by about 2 eV either way. Silica's is 9.9 eV against a measured 8.9 (Afanas'ev and Stesmans, 2000), and MgO's barriers on GaN are 2.3 eV for holes and 0.1 for electrons, against a measured 1.2 and 2.8 (Supardan and colleagues, 2019)."], "against_photoemission": "This very pair wasn't compared. In the check's HfO₂ on GaN, the barrier for holes is 0.31 eV above the median of 2 series of measurements (whose values span 1.3 eV). Nitrogen moves the valence edge, and this design may miss by another amount.", "quench_ps": 13.8, "partly_crystallised": false, "strongest_bragg_peak_of_the_cations": 0.235, "barriers_ev": {"electrons": 1.537, "holes": 0.149}, "r2scan_gap_at_one_k_point_ev": 1.879, "largest_force_left_ev_angstrom": 0.123, "structure_from_learned_potential": {"lattice_angstrom": [[9.567, 5.524, 0.0], [-9.567, 5.524, 0.0], [0.0, 0.0, 45.726]], "sites_fractional": [["Ga", 0.9962, 0.4962, 0.6026], ["Ga", 0.1644, 0.8322, 0.6132], ["Ga", 0.993, 0.9909, 0.6125], ["Ga", 0.1686, 0.333, 0.607], ["Ga", 0.3327, 0.6667, 0.6176], ["Ga", 0.3346, 0.1661, 0.618], ["Ga", 0.5098, 0.5023, 0.6146], ["Ga", 0.6698, 0.839, 0.6146], ["Ga", 0.5036, 0.9997, 0.6138], ["Ga", 0.6621, 0.325, 0.6134], ["Ga", 0.8368, 0.6611, 0.6123], ["Ga", 0.8446, 0.176, 0.6174], ["N", 0.167, 0.6649, 0.5996], ["N", 0.3328, 0.0005, 0.6009], ["N", 0.1656, 0.1629, 0.6012], ["N", 0.3381, 0.5016, 0.6015], ["N", 0.4954, 0.8283, 0.6002], ["N", 0.4965, 0.3299, 0.6002], ["N", 0.6731, 0.6708, 0.5997], ["N", 0.8353, 0.0064, 0.5998], ["N", 0.6728, 0.165, 0.5999], ["N", 0.827, 0.4914, 0.5972], ["N", 0.9996, 0.8293, 0.5981], ["N", 0.0048, 0.3339, 0.5965], ["Ga", 0.1703, 0.6696, 0.556], ["Ga", 0.3342, 0.0012, 0.5577], ["Ga", 0.1672, 0.1642, 0.5568], ["Ga", 0.3363, 0.5028, 0.557], ["Ga", 0.4999, 0.8332, 0.5575], ["Ga", 0.4988, 0.3323, 0.5575], ["Ga", 0.6675, 0.6681, 0.5571], ["Ga", 0.8328, 0.0009, 0.5574], ["Ga", 0.668, 0.1662, 0.5574], ["Ga", 0.8295, 0.4989, 0.5548], ["Ga", 0.9999, 0.8326, 0.5561], ["Ga", 0.9987, 0.3302, 0.5542], ["N", 0.0, 0.5, 0.5428], ["N", 0.1667, 0.8333, 0.5428], ["N", 0.0, 0.0, 0.5428], ["N", 0.1667, 0.3333, 0.5428], ["N", 0.3333, 0.6667, 0.5428], ["N", 0.3333, 0.1667, 0.5428], ["N", 0.5, 0.5, 0.5428], ["N", 0.6667, 0.8333, 0.5428], ["N", 0.5, 0.0, 0.5428], ["N", 0.6667, 0.3333, 0.5428], ["N", 0.8333, 0.6667, 0.5428], ["N", 0.8333, 0.1667, 0.5428], ["Ga", 0.0, 0.5, 0.5], ["Ga", 0.1667, 0.8333, 0.5], ["Ga", 0.0, 0.0, 0.5], ["Ga", 0.1667, 0.3333, 0.5], ["Ga", 0.3333, 0.6667, 0.5], ["Ga", 0.3333, 0.1667, 0.5], ["Ga", 0.5, 0.5, 0.5], ["Ga", 0.6667, 0.8333, 0.5], ["Ga", 0.5, 0.0, 0.5], ["Ga", 0.6667, 0.3333, 0.5], ["Ga", 0.8333, 0.6667, 0.5], ["Ga", 0.8333, 0.1667, 0.5], ["N", 0.1667, 0.6667, 0.486], ["N", 0.3333, 1.0, 0.486], ["N", 0.1667, 0.1667, 0.486], ["N", 0.3333, 0.5, 0.486], ["N", 0.5, 0.8333, 0.486], ["N", 0.5, 0.3333, 0.486], ["N", 0.6667, 0.6667, 0.486], ["N", 0.8333, 1.0, 0.486], ["N", 0.6667, 0.1667, 0.486], ["N", 0.8333, 0.5, 0.486], ["N", 0.0, 0.8333, 0.486], ["N", 1.0, 0.3333, 0.486], ["Ga", 0.1667, 0.6667, 0.4432], ["Ga", 0.3333, 1.0, 0.4432], ["Ga", 0.1667, 0.1667, 0.4432], ["Ga", 0.3333, 0.5, 0.4432], ["Ga", 0.5, 0.8333, 0.4432], ["Ga", 0.5, 0.3333, 0.4432], ["Ga", 0.6667, 0.6667, 0.4432], ["Ga", 0.8333, 1.0, 0.4432], ["Ga", 0.6667, 0.1667, 0.4432], ["Ga", 0.8333, 0.5, 0.4432], ["Ga", 0.0, 0.8333, 0.4432], ["Ga", 1.0, 0.3333, 0.4432], ["N", 0.0, 0.5, 0.4292], ["N", 0.1667, 0.8333, 0.4292], ["N", 0.0, 0.0, 0.4292], ["N", 0.1667, 0.3333, 0.4292], ["N", 0.3333, 0.6667, 0.4292], ["N", 0.3333, 0.1667, 0.4292], ["N", 0.5, 0.5, 0.4292], ["N", 0.6667, 0.8333, 0.4292], ["N", 0.5, 0.0, 0.4292], ["N", 0.6667, 0.3333, 0.4292], ["N", 0.8333, 0.6667, 0.4292], ["N", 0.8333, 0.1667, 0.4292], ["Ga", 0.0, 0.5, 0.3864], ["Ga", 0.1667, 0.8333, 0.3864], ["Ga", 0.0, 0.0, 0.3864], ["Ga", 0.1667, 0.3333, 0.3864], ["Ga", 0.3333, 0.6667, 0.3864], ["Ga", 0.3333, 0.1667, 0.3864], ["Ga", 0.5, 0.5, 0.3864], ["Ga", 0.6667, 0.8333, 0.3864], ["Ga", 0.5, 0.0, 0.3864], ["Ga", 0.6667, 0.3333, 0.3864], ["Ga", 0.8333, 0.6667, 0.3864], ["Ga", 0.8333, 0.1667, 0.3864], ["N", 0.1667, 0.6667, 0.3724], ["N", 0.3333, 1.0, 0.3724], ["N", 0.1667, 0.1667, 0.3724], ["N", 0.3333, 0.5, 0.3724], ["N", 0.5, 0.8333, 0.3724], ["N", 0.5, 0.3333, 0.3724], ["N", 0.6667, 0.6667, 0.3724], ["N", 0.8333, 1.0, 0.3724], ["N", 0.6667, 0.1667, 0.3724], ["N", 0.8333, 0.5, 0.3724], ["N", 0.0, 0.8333, 0.3724], ["N", 1.0, 0.3333, 0.3724], ["H", 0.3333, 1.0, 0.3501], ["H", 0.1667, 0.1667, 0.3501], ["H", 0.3333, 0.5, 0.3501], ["H", 0.5, 0.8333, 0.3501], ["H", 0.6667, 0.6667, 0.3501], ["H", 0.6667, 0.1667, 0.3501], ["H", 0.8333, 0.5, 0.3501], ["H", 0.0, 0.8333, 0.3501], ["H", 1.0, 0.3333, 0.3501], ["Ga", 0.0043, 0.5008, 0.0001], ["Ga", 0.1663, 0.8321, 0.9989], ["Ga", 0.003, 0.9976, 0.0003], ["Ga", 0.172, 0.33, 0.0001], ["Ga", 0.3334, 0.6679, 0.0001], ["Ga", 0.3356, 0.1663, 0.999], ["Ga", 0.4993, 0.4988, 0.9995], ["Ga", 0.6661, 0.8316, 0.0011], ["Ga", 0.5025, 0.0005, 0.0004], ["Ga", 0.6675, 0.3362, 0.0016], ["Ga", 0.8354, 0.6662, 0.9996], ["Ga", 0.8382, 0.167, 0.0024], ["N", 0.1677, 0.6674, 0.0143], ["N", 0.3347, 0.9994, 0.0128], ["N", 0.1691, 0.1632, 0.0142], ["N", 0.3332, 0.5011, 0.0136], ["N", 0.5009, 0.8336, 0.0143], ["N", 0.4989, 0.3315, 0.0145], ["N", 0.6673, 0.6662, 0.0143], ["N", 0.8354, 0.9982, 0.0139], ["N", 0.6699, 0.1678, 0.0141], ["N", 0.8373, 0.5, 0.0138], ["N", 0.0014, 0.8324, 0.014], ["N", 0.005, 0.334, 0.014], ["Ga", 0.1669, 0.667, 0.0567], ["Ga", 0.333, 0.9998, 0.0562], ["Ga", 0.1673, 0.1661, 0.0568], ["Ga", 0.3336, 0.5003, 0.0565], ["Ga", 0.5, 0.8331, 0.057], ["Ga", 0.4992, 0.3328, 0.0569], ["Ga", 0.6668, 0.6661, 0.0567], ["Ga", 0.8338, 0.9992, 0.0571], ["Ga", 0.6667, 0.1666, 0.0571], ["Ga", 0.8343, 0.5003, 0.0568], ["Ga", 0.0002, 0.8329, 0.0566], ["Ga", 0.0014, 0.3341, 0.0569], ["N", 0.0, 0.5, 0.0708], ["N", 0.1667, 0.8333, 0.0708], ["N", 0.0, 0.0, 0.0708], ["N", 0.1667, 0.3333, 0.0708], ["N", 0.3333, 0.6667, 0.0708], ["N", 0.3333, 0.1667, 0.0708], ["N", 0.5, 0.5, 0.0708], ["N", 0.6667, 0.8333, 0.0708], ["N", 0.5, 0.0, 0.0708], ["N", 0.6667, 0.3333, 0.0708], ["N", 0.8333, 0.6667, 0.0708], ["N", 0.8333, 0.1667, 0.0708], ["Ga", 0.0, 0.5, 0.1136], ["Ga", 0.1667, 0.8333, 0.1136], ["Ga", 0.0, 0.0, 0.1136], ["Ga", 0.1667, 0.3333, 0.1136], ["Ga", 0.3333, 0.6667, 0.1136], ["Ga", 0.3333, 0.1667, 0.1136], ["Ga", 0.5, 0.5, 0.1136], ["Ga", 0.6667, 0.8333, 0.1136], ["Ga", 0.5, 0.0, 0.1136], ["Ga", 0.6667, 0.3333, 0.1136], ["Ga", 0.8333, 0.6667, 0.1136], ["Ga", 0.8333, 0.1667, 0.1136], ["N", 0.1667, 0.6667, 0.1276], ["N", 0.3333, 1.0, 0.1276], ["N", 0.1667, 0.1667, 0.1276], ["N", 0.3333, 0.5, 0.1276], ["N", 0.5, 0.8333, 0.1276], ["N", 0.5, 0.3333, 0.1276], ["N", 0.6667, 0.6667, 0.1276], ["N", 0.8333, 1.0, 0.1276], ["N", 0.6667, 0.1667, 0.1276], ["N", 0.8333, 0.5, 0.1276], ["N", 0.0, 0.8333, 0.1276], ["N", 1.0, 0.3333, 0.1276], ["Ga", 0.1667, 0.6667, 0.1704], ["Ga", 0.3333, 1.0, 0.1704], ["Ga", 0.1667, 0.1667, 0.1704], ["Ga", 0.3333, 0.5, 0.1704], ["Ga", 0.5, 0.8333, 0.1704], ["Ga", 0.5, 0.3333, 0.1704], ["Ga", 0.6667, 0.6667, 0.1704], ["Ga", 0.8333, 1.0, 0.1704], ["Ga", 0.6667, 0.1667, 0.1704], ["Ga", 0.8333, 0.5, 0.1704], ["Ga", 0.0, 0.8333, 0.1704], ["Ga", 1.0, 0.3333, 0.1704], ["N", 0.0, 0.5, 0.1844], ["N", 0.1667, 0.8333, 0.1844], ["N", 0.0, 0.0, 0.1844], ["N", 0.1667, 0.3333, 0.1844], ["N", 0.3333, 0.6667, 0.1844], ["N", 0.3333, 0.1667, 0.1844], ["N", 0.5, 0.5, 0.1844], ["N", 0.6667, 0.8333, 0.1844], ["N", 0.5, 0.0, 0.1844], ["N", 0.6667, 0.3333, 0.1844], ["N", 0.8333, 0.6667, 0.1844], ["N", 0.8333, 0.1667, 0.1844], ["Ga", 0.0, 0.5, 0.2272], ["Ga", 0.1667, 0.8333, 0.2272], ["Ga", 0.0, 0.0, 0.2272], ["Ga", 0.1667, 0.3333, 0.2272], ["Ga", 0.3333, 0.6667, 0.2272], ["Ga", 0.3333, 0.1667, 0.2272], ["Ga", 0.5, 0.5, 0.2272], ["Ga", 0.6667, 0.8333, 0.2272], ["Ga", 0.5, 0.0, 0.2272], ["Ga", 0.6667, 0.3333, 0.2272], ["Ga", 0.8333, 0.6667, 0.2272], ["Ga", 0.8333, 0.1667, 0.2272], ["N", 0.1667, 0.6667, 0.2412], ["N", 0.3333, 1.0, 0.2412], ["N", 0.1667, 0.1667, 0.2412], ["N", 0.3333, 0.5, 0.2412], ["N", 0.5, 0.8333, 0.2412], ["N", 0.5, 0.3333, 0.2412], ["N", 0.6667, 0.6667, 0.2412], ["N", 0.8333, 1.0, 0.2412], ["N", 0.6667, 0.1667, 0.2412], ["N", 0.8333, 0.5, 0.2412], ["N", 0.0, 0.8333, 0.2412], ["N", 1.0, 0.3333, 0.2412], ["H", 0.3333, 1.0, 0.2635], ["H", 0.1667, 0.1667, 0.2635], ["H", 0.3333, 0.5, 0.2635], ["H", 0.5, 0.8333, 0.2635], ["H", 0.6667, 0.6667, 0.2635], ["H", 0.6667, 0.1667, 0.2635], ["H", 0.8333, 0.5, 0.2635], ["H", 0.0, 0.8333, 0.2635], ["H", 1.0, 0.3333, 0.2635], ["O", 0.78, 0.2535, 0.8487], ["O", 0.5043, 0.6891, 0.9093], ["O", 0.3948, 0.6098, 0.7345], ["La", 0.0519, 0.5362, 0.6748], ["O", 0.6718, 0.0101, 0.9131], ["O", 0.8718, 0.6227, 0.6506], ["O", 0.664, 0.8576, 0.6535], ["O", 0.1513, 0.8134, 0.9592], ["O", 0.0861, 0.4769, 0.7221], ["O", 0.5507, 0.0599, 0.8061], ["La", 0.4739, 0.1669, 0.7643], ["Hf", 0.3612, 0.2365, 0.6997], ["O", 0.536, 0.4081, 0.7077], ["O", 0.7954, 0.2322, 0.758], ["La", 0.2688, 0.55, 0.8214], ["O", 0.0411, 0.6673, 0.8975], ["Hf", 0.94, 0.9395, 0.8202], ["Hf", 0.6933, 0.4935, 0.6784], ["O", 0.3026, 0.6519, 0.6577], ["O", 0.0602, 0.2201, 0.7469], ["O", 0.1401, 0.8045, 0.6531], ["N", 0.9112, 0.249, 0.6557], ["Hf", 0.9838, 0.6409, 0.8173], ["O", 0.8704, 0.9864, 0.8559], ["La", 0.5436, 0.6997, 0.6852], ["La", 0.0147, 0.1366, 0.6839], ["N", 0.0117, 0.1595, 0.912], ["O", 0.2453, 0.0081, 0.7915], ["O", 0.8627, 0.3117, 0.9119], ["Hf", 0.5031, 0.343, 0.9341], ["O", 0.1949, 0.5022, 0.9128], ["O", 0.5774, 0.2212, 0.9082], ["Hf", 0.453, 0.7986, 0.7504], ["O", 0.8496, 0.1705, 0.9606], ["O", 0.7811, 0.6976, 0.696], ["La", 0.3326, 0.9096, 0.6855], ["O", 0.678, 0.3599, 0.7854], ["N", 0.6259, 0.5126, 0.9053], ["Hf", 0.6265, 0.9034, 0.8084], ["O", 0.577, 0.8914, 0.8508], ["Hf", 0.688, 0.1846, 0.9382], ["O", 0.2904, 0.1916, 0.7443], ["La", 0.7837, 0.4533, 0.8858], ["O", 0.1783, 0.0078, 0.8955], ["La", 0.6803, 0.765, 0.8695], ["La", 0.5602, 0.08, 0.8672], ["Hf", 0.4862, 0.8374, 0.9328], ["O", 0.8074, 0.8319, 0.912], ["O", 0.3314, 0.8277, 0.9078], ["La", 0.1071, 0.8881, 0.749], ["O", 0.4628, 0.5581, 0.8533], ["O", 0.1096, 0.9805, 0.7027], ["Hf", 0.1655, 0.1199, 0.9299], ["O", 0.8227, 0.6604, 0.9602], ["O", 0.821, 0.0665, 0.7122], ["Hf", 0.0404, 0.3421, 0.9355], ["O", 0.9714, 0.9506, 0.6518], ["O", 0.2387, 0.4054, 0.7803], ["O", 0.5078, 0.0172, 0.6535], ["N", 0.4227, 0.7639, 0.7967], ["O", 0.5535, 0.5268, 0.6535], ["Hf", 0.1514, 0.8354, 0.8711], ["Hf", 0.8538, 0.0863, 0.7552], ["Hf", 0.845, 0.9984, 0.9339], ["O", 0.2065, 0.3833, 0.8617], ["O", 0.8152, 0.4234, 0.7003], ["O", 0.4943, 0.8702, 0.7089], ["O", 0.8046, 0.5395, 0.8392], ["O", 0.727, 0.7909, 0.8147], ["O", 0.3334, 0.9846, 0.8488], ["O", 0.3361, 0.7019, 0.9597], ["Hf", 0.671, 0.6558, 0.9385], ["O", 0.5309, 0.0103, 0.9597], ["Hf", 0.2179, 0.4207, 0.7354], ["O", 0.3285, 0.8833, 0.7574], ["Hf", 0.3285, 0.8904, 0.8081], ["N", 0.5044, 0.4922, 0.9591], ["O", 0.3284, 0.2984, 0.9062], ["Hf", 0.1596, 0.6809, 0.9335], ["N", 0.1836, 0.7134, 0.8319], ["La", 0.9679, 0.2131, 0.8636], ["O", 0.3193, 0.1685, 0.6582], ["O", 0.0323, 0.5004, 0.9592], ["Hf", 0.976, 0.8038, 0.6784], ["Hf", 0.7769, 0.2629, 0.8045], ["O", 0.0025, 0.0005, 0.9589], ["O", 0.5372, 0.2983, 0.8515], ["Hf", 0.188, 0.198, 0.782], ["La", 0.3023, 0.1885, 0.8537], ["O", 0.3322, 0.17, 0.9574], ["O", 0.6581, 0.3278, 0.6531], ["N", 0.0116, 0.8259, 0.8406], ["O", 0.0551, 0.7093, 0.7076], ["O", 0.1623, 0.2985, 0.9601], ["O", 0.6622, 0.8359, 0.9593], ["O", 0.2411, 0.3357, 0.6986], ["O", 0.1027, 0.1475, 0.8236], ["O", 0.6562, 0.9094, 0.7617], ["La", 0.6951, 0.1632, 0.6845], ["La", 0.8972, 0.4808, 0.7468], ["O", 0.962, 0.4445, 0.8025], ["O", 0.4577, 0.1254, 0.7117], ["O", 0.6533, 0.3214, 0.9608], ["O", 0.3813, 0.2819, 0.8015], ["La", 0.5897, 0.4703, 0.818], ["Hf", 0.358, 0.4898, 0.8932], ["O", 0.8213, 0.098, 0.8028], ["O", 0.965, 0.6847, 0.7762], ["O", 0.9844, 0.9945, 0.7751]]}, "structure_after_r2scan": {"lattice_angstrom": [[9.567, 5.524, 0.0], [-9.567, 5.524, 0.0], [0.0, 0.0, 45.726]], "sites_fractional": [["Ga", 0.9948, 0.4966, 0.6032], ["Ga", 0.1626, 0.8335, 0.6135], ["Ga", 0.9915, 0.9925, 0.6127], ["Ga", 0.1663, 0.3337, 0.6081], ["Ga", 0.3309, 0.668, 0.6178], ["Ga", 0.3328, 0.1679, 0.6182], ["Ga", 0.5075, 0.5028, 0.6149], ["Ga", 0.6682, 0.8402, 0.6149], ["Ga", 0.5013, 0.0007, 0.6143], ["Ga", 0.6603, 0.3265, 0.6136], ["Ga", 0.8351, 0.6623, 0.6125], ["Ga", 0.8436, 0.1782, 0.6175], ["N", 0.1652, 0.666, 0.5998], ["N", 0.3311, 0.0019, 0.601], ["N", 0.1641, 0.1641, 0.6011], ["N", 0.3362, 0.5025, 0.6016], ["N", 0.4941, 0.8301, 0.6002], ["N", 0.4951, 0.3311, 0.6002], ["N", 0.6717, 0.6715, 0.5999], ["N", 0.8337, 0.0074, 0.5998], ["N", 0.6707, 0.1661, 0.6001], ["N", 0.8261, 0.4929, 0.5975], ["N", 0.9979, 0.8304, 0.5983], ["N", 0.0035, 0.3349, 0.5964], ["Ga", 0.17, 0.6696, 0.5564], ["Ga", 0.334, 0.0014, 0.558], ["Ga", 0.167, 0.1646, 0.5572], ["Ga", 0.3358, 0.5026, 0.5574], ["Ga", 0.4996, 0.8334, 0.5578], ["Ga", 0.4986, 0.3325, 0.5577], ["Ga", 0.6675, 0.6683, 0.5575], ["Ga", 0.8326, 0.0011, 0.5576], ["Ga", 0.6677, 0.1662, 0.5578], ["Ga", 0.8294, 0.499, 0.5552], ["Ga", 0.9997, 0.8328, 0.5564], ["Ga", 0.9989, 0.3305, 0.5544], ["N", 0.0, 0.5, 0.5428], ["N", 0.1667, 0.8333, 0.5428], ["N", 0.0, 0.0, 0.5428], ["N", 0.1667, 0.3333, 0.5428], ["N", 0.3333, 0.6667, 0.5428], ["N", 0.3333, 0.1667, 0.5428], ["N", 0.5, 0.5, 0.5428], ["N", 0.6667, 0.8333, 0.5428], ["N", 0.5, 0.0, 0.5428], ["N", 0.6667, 0.3333, 0.5428], ["N", 0.8333, 0.6667, 0.5428], ["N", 0.8333, 0.1667, 0.5428], ["Ga", 0.0, 0.5, 0.5], ["Ga", 0.1667, 0.8333, 0.5], ["Ga", 0.0, 0.0, 0.5], ["Ga", 0.1667, 0.3333, 0.5], ["Ga", 0.3333, 0.6667, 0.5], ["Ga", 0.3333, 0.1667, 0.5], ["Ga", 0.5, 0.5, 0.5], ["Ga", 0.6667, 0.8333, 0.5], ["Ga", 0.5, 0.0, 0.5], ["Ga", 0.6667, 0.3333, 0.5], ["Ga", 0.8333, 0.6667, 0.5], ["Ga", 0.8333, 0.1667, 0.5], ["N", 0.1667, 0.6667, 0.486], ["N", 0.3333, 1.0, 0.486], ["N", 0.1667, 0.1667, 0.486], ["N", 0.3333, 0.5, 0.486], ["N", 0.5, 0.8333, 0.486], ["N", 0.5, 0.3333, 0.486], ["N", 0.6667, 0.6667, 0.486], ["N", 0.8333, 1.0, 0.486], ["N", 0.6667, 0.1667, 0.486], ["N", 0.8333, 0.5, 0.486], ["N", 0.0, 0.8333, 0.486], ["N", 1.0, 0.3333, 0.486], ["Ga", 0.1667, 0.6667, 0.4432], ["Ga", 0.3333, 1.0, 0.4432], ["Ga", 0.1667, 0.1667, 0.4432], ["Ga", 0.3333, 0.5, 0.4432], ["Ga", 0.5, 0.8333, 0.4432], ["Ga", 0.5, 0.3333, 0.4432], ["Ga", 0.6667, 0.6667, 0.4432], ["Ga", 0.8333, 1.0, 0.4432], ["Ga", 0.6667, 0.1667, 0.4432], ["Ga", 0.8333, 0.5, 0.4432], ["Ga", 0.0, 0.8333, 0.4432], ["Ga", 1.0, 0.3333, 0.4432], ["N", 0.0, 0.5, 0.4292], ["N", 0.1667, 0.8333, 0.4292], ["N", 0.0, 0.0, 0.4292], ["N", 0.1667, 0.3333, 0.4292], ["N", 0.3333, 0.6667, 0.4292], ["N", 0.3333, 0.1667, 0.4292], ["N", 0.5, 0.5, 0.4292], ["N", 0.6667, 0.8333, 0.4292], ["N", 0.5, 0.0, 0.4292], ["N", 0.6667, 0.3333, 0.4292], ["N", 0.8333, 0.6667, 0.4292], ["N", 0.8333, 0.1667, 0.4292], ["Ga", 0.0, 0.5, 0.3864], ["Ga", 0.1667, 0.8333, 0.3864], ["Ga", 0.0, 0.0, 0.3864], ["Ga", 0.1667, 0.3333, 0.3864], ["Ga", 0.3333, 0.6667, 0.3864], ["Ga", 0.3333, 0.1667, 0.3864], ["Ga", 0.5, 0.5, 0.3864], ["Ga", 0.6667, 0.8333, 0.3864], ["Ga", 0.5, 0.0, 0.3864], ["Ga", 0.6667, 0.3333, 0.3864], ["Ga", 0.8333, 0.6667, 0.3864], ["Ga", 0.8333, 0.1667, 0.3864], ["N", 0.1667, 0.6667, 0.3724], ["N", 0.3333, 1.0, 0.3724], ["N", 0.1667, 0.1667, 0.3724], ["N", 0.3333, 0.5, 0.3724], ["N", 0.5, 0.8333, 0.3724], ["N", 0.5, 0.3333, 0.3724], ["N", 0.6667, 0.6667, 0.3724], ["N", 0.8333, 1.0, 0.3724], ["N", 0.6667, 0.1667, 0.3724], ["N", 0.8333, 0.5, 0.3724], ["N", 0.0, 0.8333, 0.3724], ["N", 1.0, 0.3333, 0.3724], ["H", 0.3333, 1.0, 0.3501], ["H", 0.1667, 0.1667, 0.3501], ["H", 0.3333, 0.5, 0.3501], ["H", 0.5, 0.8333, 0.3501], ["H", 0.6667, 0.6667, 0.3501], ["H", 0.6667, 0.1667, 0.3501], ["H", 0.8333, 0.5, 0.3501], ["H", 0.0, 0.8333, 0.3501], ["H", 1.0, 0.3333, 0.3501], ["Ga", 0.004, 0.502, 0.0], ["Ga", 0.1653, 0.8324, 0.9988], ["Ga", 0.0022, 0.9988, 0.0001], ["Ga", 0.1707, 0.3309, 0.0002], ["Ga", 0.3326, 0.669, 1.0], ["Ga", 0.3344, 0.167, 0.9989], ["Ga", 0.4987, 0.4996, 0.9994], ["Ga", 0.6654, 0.8325, 0.0011], ["Ga", 0.5021, 0.0014, 0.0003], ["Ga", 0.6662, 0.3362, 0.0017], ["Ga", 0.8346, 0.6671, 0.9997], ["Ga", 0.8374, 0.1683, 0.0023], ["N", 0.1672, 0.6682, 0.0144], ["N", 0.3341, 0.0001, 0.0128], ["N", 0.1683, 0.164, 0.0143], ["N", 0.3326, 0.502, 0.0136], ["N", 0.5003, 0.8345, 0.0143], ["N", 0.4981, 0.332, 0.0146], ["N", 0.6669, 0.6672, 0.0145], ["N", 0.8349, 0.9994, 0.0139], ["N", 0.6694, 0.1685, 0.0144], ["N", 0.8365, 0.5004, 0.0138], ["N", 0.001, 0.8336, 0.014], ["N", 0.0042, 0.335, 0.0142], ["Ga", 0.1669, 0.6672, 0.0566], ["Ga", 0.333, 0.0001, 0.056], ["Ga", 0.1672, 0.1662, 0.0567], ["Ga", 0.3335, 0.5006, 0.0563], ["Ga", 0.4998, 0.8333, 0.0568], ["Ga", 0.4991, 0.333, 0.0568], ["Ga", 0.6666, 0.6664, 0.0566], ["Ga", 0.8337, 0.9994, 0.0568], ["Ga", 0.6667, 0.1668, 0.057], ["Ga", 0.8342, 0.5005, 0.0566], ["Ga", 0.0002, 0.8332, 0.0565], ["Ga", 0.0013, 0.3343, 0.0568], ["N", 0.0, 0.5, 0.0708], ["N", 0.1667, 0.8333, 0.0708], ["N", 0.0, 0.0, 0.0708], ["N", 0.1667, 0.3333, 0.0708], ["N", 0.3333, 0.6667, 0.0708], ["N", 0.3333, 0.1667, 0.0708], ["N", 0.5, 0.5, 0.0708], ["N", 0.6667, 0.8333, 0.0708], ["N", 0.5, 0.0, 0.0708], ["N", 0.6667, 0.3333, 0.0708], ["N", 0.8333, 0.6667, 0.0708], ["N", 0.8333, 0.1667, 0.0708], ["Ga", 0.0, 0.5, 0.1136], ["Ga", 0.1667, 0.8333, 0.1136], ["Ga", 0.0, 0.0, 0.1136], ["Ga", 0.1667, 0.3333, 0.1136], ["Ga", 0.3333, 0.6667, 0.1136], ["Ga", 0.3333, 0.1667, 0.1136], ["Ga", 0.5, 0.5, 0.1136], ["Ga", 0.6667, 0.8333, 0.1136], ["Ga", 0.5, 0.0, 0.1136], ["Ga", 0.6667, 0.3333, 0.1136], ["Ga", 0.8333, 0.6667, 0.1136], ["Ga", 0.8333, 0.1667, 0.1136], ["N", 0.1667, 0.6667, 0.1276], ["N", 0.3333, 1.0, 0.1276], ["N", 0.1667, 0.1667, 0.1276], ["N", 0.3333, 0.5, 0.1276], ["N", 0.5, 0.8333, 0.1276], ["N", 0.5, 0.3333, 0.1276], ["N", 0.6667, 0.6667, 0.1276], ["N", 0.8333, 1.0, 0.1276], ["N", 0.6667, 0.1667, 0.1276], ["N", 0.8333, 0.5, 0.1276], ["N", 0.0, 0.8333, 0.1276], ["N", 1.0, 0.3333, 0.1276], ["Ga", 0.1667, 0.6667, 0.1704], ["Ga", 0.3333, 1.0, 0.1704], ["Ga", 0.1667, 0.1667, 0.1704], ["Ga", 0.3333, 0.5, 0.1704], ["Ga", 0.5, 0.8333, 0.1704], ["Ga", 0.5, 0.3333, 0.1704], ["Ga", 0.6667, 0.6667, 0.1704], ["Ga", 0.8333, 1.0, 0.1704], ["Ga", 0.6667, 0.1667, 0.1704], ["Ga", 0.8333, 0.5, 0.1704], ["Ga", 0.0, 0.8333, 0.1704], ["Ga", 1.0, 0.3333, 0.1704], ["N", 0.0, 0.5, 0.1844], ["N", 0.1667, 0.8333, 0.1844], ["N", 0.0, 0.0, 0.1844], ["N", 0.1667, 0.3333, 0.1844], ["N", 0.3333, 0.6667, 0.1844], ["N", 0.3333, 0.1667, 0.1844], ["N", 0.5, 0.5, 0.1844], ["N", 0.6667, 0.8333, 0.1844], ["N", 0.5, 0.0, 0.1844], ["N", 0.6667, 0.3333, 0.1844], ["N", 0.8333, 0.6667, 0.1844], ["N", 0.8333, 0.1667, 0.1844], ["Ga", 0.0, 0.5, 0.2272], ["Ga", 0.1667, 0.8333, 0.2272], ["Ga", 0.0, 0.0, 0.2272], ["Ga", 0.1667, 0.3333, 0.2272], ["Ga", 0.3333, 0.6667, 0.2272], ["Ga", 0.3333, 0.1667, 0.2272], ["Ga", 0.5, 0.5, 0.2272], ["Ga", 0.6667, 0.8333, 0.2272], ["Ga", 0.5, 0.0, 0.2272], ["Ga", 0.6667, 0.3333, 0.2272], ["Ga", 0.8333, 0.6667, 0.2272], ["Ga", 0.8333, 0.1667, 0.2272], ["N", 0.1667, 0.6667, 0.2412], ["N", 0.3333, 1.0, 0.2412], ["N", 0.1667, 0.1667, 0.2412], ["N", 0.3333, 0.5, 0.2412], ["N", 0.5, 0.8333, 0.2412], ["N", 0.5, 0.3333, 0.2412], ["N", 0.6667, 0.6667, 0.2412], ["N", 0.8333, 1.0, 0.2412], ["N", 0.6667, 0.1667, 0.2412], ["N", 0.8333, 0.5, 0.2412], ["N", 0.0, 0.8333, 0.2412], ["N", 1.0, 0.3333, 0.2412], ["H", 0.3333, 1.0, 0.2635], ["H", 0.1667, 0.1667, 0.2635], ["H", 0.3333, 0.5, 0.2635], ["H", 0.5, 0.8333, 0.2635], ["H", 0.6667, 0.6667, 0.2635], ["H", 0.6667, 0.1667, 0.2635], ["H", 0.8333, 0.5, 0.2635], ["H", 0.0, 0.8333, 0.2635], ["H", 1.0, 0.3333, 0.2635], ["O", 0.775, 0.2575, 0.8491], ["O", 0.5039, 0.6909, 0.9095], ["O", 0.3918, 0.617, 0.7343], ["La", 0.0467, 0.54, 0.6756], ["O", 0.67, 0.0125, 0.9133], ["O", 0.8665, 0.625, 0.6509], ["O", 0.6582, 0.859, 0.6535], ["O", 0.1502, 0.814, 0.9592], ["O", 0.082, 0.4847, 0.7227], ["O", 0.548, 0.0654, 0.8068], ["La", 0.4681, 0.1705, 0.7643], ["Hf", 0.3581, 0.2427, 0.6997], ["O", 0.5321, 0.4135, 0.7084], ["O", 0.7862, 0.234, 0.7581], ["La", 0.2647, 0.5545, 0.822], ["O", 0.0378, 0.6681, 0.8974], ["Hf", 0.9375, 0.9437, 0.8198], ["Hf", 0.6882, 0.4959, 0.6787], ["O", 0.2996, 0.6541, 0.6577], ["O", 0.0556, 0.2293, 0.7472], ["O", 0.1359, 0.8084, 0.6532], ["N", 0.9115, 0.2556, 0.6553], ["Hf", 0.9768, 0.644, 0.8171], ["O", 0.8705, 0.991, 0.8557], ["La", 0.5356, 0.701, 0.6855], ["La", 0.0117, 0.1412, 0.6846], ["N", 0.0098, 0.1619, 0.9122], ["O", 0.2389, 0.0103, 0.7919], ["O", 0.8625, 0.3163, 0.9121], ["Hf", 0.5004, 0.3428, 0.9342], ["O", 0.1969, 0.5062, 0.9132], ["O", 0.5764, 0.2245, 0.9085], ["Hf", 0.4513, 0.8058, 0.7504], ["O", 0.8486, 0.1742, 0.9609], ["O", 0.7744, 0.7, 0.6958], ["La", 0.327, 0.9114, 0.6865], ["O", 0.672, 0.3635, 0.7851], ["N", 0.6203, 0.5122, 0.9056], ["Hf", 0.6236, 0.9078, 0.8085], ["O", 0.577, 0.8947, 0.8509], ["Hf", 0.6878, 0.1868, 0.938], ["O", 0.2825, 0.1914, 0.7437], ["La", 0.7796, 0.4532, 0.8852], ["O", 0.174, 0.0087, 0.8954], ["La", 0.6818, 0.7673, 0.8692], ["La", 0.5546, 0.0807, 0.8674], ["Hf", 0.4852, 0.8388, 0.9327], ["O", 0.8067, 0.834, 0.9121], ["O", 0.3313, 0.8296, 0.9082], ["La", 0.1017, 0.8933, 0.7492], ["O", 0.4614, 0.5626, 0.8533], ["O", 0.1011, 0.9838, 0.7027], ["Hf", 0.1639, 0.1214, 0.9296], ["O", 0.8216, 0.6621, 0.9605], ["O", 0.8188, 0.0741, 0.7123], ["Hf", 0.041, 0.3458, 0.9353], ["O", 0.9674, 0.9546, 0.6519], ["O", 0.2368, 0.4137, 0.7802], ["O", 0.5007, 0.0194, 0.6537], ["N", 0.4184, 0.7702, 0.7966], ["O", 0.5457, 0.5262, 0.6539], ["Hf", 0.145, 0.8367, 0.8709], ["Hf", 0.8498, 0.0913, 0.7553], ["Hf", 0.8429, 0.0004, 0.9337], ["O", 0.2057, 0.3846, 0.862], ["O", 0.8088, 0.4251, 0.7004], ["O", 0.4956, 0.8778, 0.7087], ["O", 0.7976, 0.5482, 0.8394], ["O", 0.7249, 0.796, 0.8144], ["O", 0.3286, 0.9854, 0.8492], ["O", 0.3364, 0.7044, 0.9599], ["Hf", 0.6703, 0.6575, 0.9385], ["O", 0.5322, 0.0121, 0.96], ["Hf", 0.2144, 0.4287, 0.7355], ["O", 0.329, 0.8934, 0.7567], ["Hf", 0.3235, 0.8944, 0.8083], ["N", 0.5032, 0.4937, 0.9592], ["O", 0.3256, 0.2991, 0.9066], ["Hf", 0.1586, 0.6826, 0.9331], ["N", 0.1777, 0.7169, 0.8315], ["La", 0.9639, 0.2174, 0.8635], ["O", 0.314, 0.174, 0.6581], ["O", 0.033, 0.5031, 0.9595], ["Hf", 0.9703, 0.8075, 0.6785], ["Hf", 0.7679, 0.2635, 0.8047], ["O", 0.0001, 0.0031, 0.959], ["O", 0.5297, 0.3013, 0.8512], ["Hf", 0.1832, 0.2053, 0.7814], ["La", 0.2946, 0.1894, 0.8531], ["O", 0.3293, 0.1706, 0.9577], ["O", 0.6528, 0.3304, 0.6531], ["N", 0.0058, 0.8291, 0.8407], ["O", 0.049, 0.7146, 0.7076], ["O", 0.1602, 0.3019, 0.9605], ["O", 0.6621, 0.8376, 0.9597], ["O", 0.2376, 0.3413, 0.6991], ["O", 0.0985, 0.153, 0.8228], ["O", 0.6538, 0.913, 0.7616], ["La", 0.688, 0.164, 0.6852], ["La", 0.888, 0.4819, 0.7476], ["O", 0.953, 0.4473, 0.803], ["O", 0.4552, 0.1313, 0.711], ["O", 0.6493, 0.3194, 0.9613], ["O", 0.3761, 0.2864, 0.8005], ["La", 0.5822, 0.4743, 0.8177], ["Hf", 0.359, 0.4917, 0.8931], ["O", 0.8171, 0.1025, 0.8028], ["O", 0.9593, 0.6885, 0.7762], ["O", 0.9793, 0.0, 0.7743]]}, "definitions": "The barrier for holes is the channel's valence edge less the insulator's, and that for electrons is the insulator's conduction edge less the channel's. By our own rule, the glass's valence edge passes over one filled level for every 20 anions, which in oxides usually puts it 0.2 to 0.7 eV under the highest, and with nitrogen can put it further. Its conduction edge passes over up to as many empty levels that are spread over fewer than ten atoms.", "run_times": ["r²SCAN and HSE06 on the channel's crystal (4 atoms): 11 s on 16 vCPUs (Intel Xeon).", "melt, quench and vibrations of the glass with PET-MAD, 6 runs (95 atoms): 2,082 to 2,188 s each on 4 vCPUs (AMD EPYC).", "r²SCAN relaxation of the glass in the DFT code, 6 runs (95 atoms): 188 to 1,425 s each on 16 vCPUs (AMD EPYC, Intel Xeon).", "levels of the glass in the DFT code, once with HSE06 and twice with dielectric-dependent PBE0, 6 runs (95 atoms): 432 to 1,003 s each on 16 vCPUs (AMD EPYC, Intel Xeon).", "melt and quench of the insulator on the channel with PET-MAD, 10 runs (277 atoms): 626 to 1,708 s each on 16 vCPUs (AMD EPYC, Intel Xeon).", "r²SCAN relaxation of the stack in the DFT code, 10 runs (367 atoms): 410 to 1,575 s each on 16 vCPUs (AMD EPYC, Intel Xeon)."]}